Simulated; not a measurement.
{"formula": "AgIrF7", "space_group": "Pnma", "property": "electric field gradients and quadrupole couplings", "method": {"name": "r²SCAN", "program": "dft", "known_error": "These runs use the DFT code's usual PAW data, as the ground state did."}, "notes": ["The gradients are for atoms at rest. Vzz is the tensor's principal value of largest size. A coupling is the size of eQVzz/h, for the isotope's tabulated quadrupole moment Q (Stone, IAEA, INDC(NDS)-0833, 2021). A site's number counts its element's sites in the structure's order.", "Spin–orbit coupling is left out, which can move the gradients at and beside Ir. In our tests it moved some heavy elements' by next to nothing, and Bi's in Bi₂Se₃ by over half.", "The gradients are those of the magnetic state, whose order, uneven filling of the orbitals or slight distortion can give a site a gradient or an asymmetry that the structure's symmetry forbids. Where it makes a site's atoms differ, the largest is given. An NQR line leaves out the hyperfine field of that order, which would split it.", "The gradient at Ir depends on how its open d shell is filled, which spin–orbit coupling, left out here, can change. In our tests on four salts of Fe with nearly degenerate d orbitals, the splittings were mostly 1.6 to 3 times too large.", "The remaining notes are on the crystal's structure and ground state.", "The ground state's band edges weren't searched for again with spin–orbit coupling, so its gap with that may be too wide. The ground state's two gaps alone don't show whether spin–orbit coupling has inverted the bands.", "The magnetic orders were compared without spin–orbit coupling, which is strong on Ir, and can change which is lowest.", "r²SCAN can choose the wrong magnetic order, or give one to a crystal that really has none."], "caution": "The crystal's structure or ground state is in some doubt; see the notes after the results.", "values": {"sites": {"Ag": {"Vzz_1e21_V_per_m2": 11.4, "asymmetry": 0.15}, "Ir": {"Vzz_1e21_V_per_m2": 27.2, "asymmetry": 0.02, "Vzz_axis": "towards a neighbouring F", "isotope": "191Ir", "quadrupole_coupling_size_MHz": 537, "highest_NQR_line_MHz": 269}, "F1": {"Vzz_1e21_V_per_m2": 15.1, "asymmetry": 0.04}, "F2": {"Vzz_1e21_V_per_m2": 15.0, "asymmetry": 0.04}, "F3": {"Vzz_1e21_V_per_m2": 21.8, "asymmetry": 0.11}, "F4": {"Vzz_1e21_V_per_m2": 19.0, "asymmetry": 0.26}, "F5": {"Vzz_1e21_V_per_m2": 16.8, "asymmetry": 0.06}}}, "structure": {"cell": {"a": 7.891, "b": 7.078, "c": 10.386}, "sites": [["Ag", "4c", 0.1495, 0.25, 0.245], ["Ir", "4c", 0.3057, 0.25, 0.5587], ["F", "4c", 0.0208, 0.25, 0.0154], ["F", "4c", 0.0946, 0.25, 0.6318], ["F", "4c", 0.401, 0.25, 0.2039], ["F", "8d", 0.1189, 0.5657, 0.1793], ["F", "8d", 0.2352, 0.0674, 0.4365]], "relaxed_in": "r²SCAN", "starting_structure": "a measured one from the Crystallography Open Database"}, "ground_state": {"method": "r²SCAN", "program": "dft", "energy_above_hull_meV_per_atom": 7, "magnetic_order": "antiferromagnetic"}, "notes_on_the_results": {"notes": ["Among the atoms of Ir, Vzz lies along 2 different directions.", "By Löwdin's projections in the DFT code, Ir's d orbitals hold 6.35 electrons, and dxy + dx²−y² − (dxz + dyz)/2 − dz² is +0.48, with z along the axis of Vzz. These counts move charge from anions to cations, so they compare only between sites with like neighbours, and to about 0.03 electron. A positive imbalance makes Vzz more positive, but uneven p orbitals, which aren't counted, often outweigh it.", "The gradient at Ir is less sure than the known error says.", "The remaining notes are on the crystal's structure and ground state.", "Without a U, the gap in r²SCAN of a compound with moments on an open d shell can be several times too narrow."]}, "run_times": {"this_property": ["r²SCAN single point with electric field gradients (36 atoms, 72 k-points, spin-polarised): 78 s on 16 vCPUs (Intel Xeon).", "r²SCAN single point (36 atoms, 72 k-points, spin-polarised): 2.1 min on 16 vCPUs (AMD EPYC).", "Together these used 55 vCPU-minutes."]}}